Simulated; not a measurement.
{"formula": "KAg2PuCl6", "space_group": "R-3", "property": "refractive index and optical absorption", "method": {"name": "r²SCAN+rVV10 by independent particles, moved to HSE06's gap, without excitons, local fields, phonons or spin–orbit coupling", "program": "dft", "known_error": "We have no test on magnets, and in our tests on 54 other crystals with direct gaps over 1.2 eV, it missed the refractive index measured below the gap by 3% on average."}, "notes": ["Spin–orbit coupling, which is left out, splits a partly filled f shell, and may change the gap and this spectrum markedly.", "The onsets share the error of HSE06's gap. We have no test on such magnets, and in our tests on four magnetic dioxides of actinides HSE06 missed the measured gap by 0.3 eV on average.", "Coordinates of k are in the reciprocal axes of the conventional cell.", "The remaining notes are on the crystal's structure and ground state.", "A partly filled 5f shell has several states in r²SCAN, and a calculation can end in one that is up to 0.1 eV per atom above the lowest, with another gap and another ranking of the magnetic orders.", "r²SCAN puts the filled 5f levels of plutonium too high and the empty ones too low, so the real gap may be much wider than r²SCAN's, as it was by 1.5 to 2 eV in our tests of three dioxides.", "With spin–orbit coupling a gap in r²SCAN+rVV10 is usually too narrow, so it needn't be nearer the real one than the gap without.", "r²SCAN+rVV10 can choose the wrong magnetic order, or give one to a crystal that really has none."], "caution": "Some of these results are doubtful; see the notes after them.", "structure": {"cell": {"a": 7.058, "c": 19.591}, "sites": [["K", "3a", 0, 0, 0], ["Ag", "6c", 0, 0, 0.3194], ["Pu", "3b", 0, 0, 0.5], ["Cl", "18f", 0.0151, 0.3755, 0.0818]], "relaxed_in": "r²SCAN+rVV10", "starting_structure": "a calculated one from the Alexandria database"}, "values": {"refractive_index_at_long_wavelengths": 1.73, "electronic_permittivity": 2.98, "refractive_index_at_589_nm": 1.75, "refractive_index_at_589_nm_by_polarisation": {"across c": 1.74, "along c": 1.77}, "birefringence_at_long_wavelengths": 0.034, "birefringence_at_589_nm": 0.038, "abbe_number": 43, "onset_of_direct_absorption_at_1_per_μm_eV": 4.93, "onset_above_band_gap_eV": 1.41, "onset_of_direct_absorption_at_10_per_μm_eV": 4.98, "direct_absorption_at_589_nm_per_μm": 0, "efficiency_of_an_ideal_solar_cell_0.5_μm_thick_by_direct_absorption_percent": 0.3}, "ground_state": {"method": "r²SCAN+rVV10", "program": "dft", "energy_above_hull_meV_per_atom": 71, "magnetic_order": "ferromagnetic", "kind_of_order_is_decided_in_this_method": false}, "notes_on_the_results": {"notes": ["Every transition is moved up by 2.45 eV, which makes the least direct gap 3.53 eV, as in HSE06. That is also its band gap, to within 0.02 eV.", "The transition across r²SCAN+rVV10's least direct gap, at the zone-boundary point k = (0.5, 0, 0.5), is forbidden or nearly so: its Kane energy 2|p|²/m is under 0.01 eV. No transition at that point up to 3.0 eV higher has a mean Kane energy of 1 eV.", "Direct absorption that is under 1 per μm, but can still matter in a thick piece, begins at the least direct gap of 3.53 eV.", "Some polarisation reaches 1 per μm at 3.55 eV, but from 3.60 to 4.24 eV none does, and only at 4.97 eV do they all. By axis, it is first reached at 4.95 eV across c and 4.92 eV along c. In between, the strongest absorption falls back to 0.00 per μm, at 4.71 eV.", "Up to 11 eV, the mean ε₂, smoothed by 0.1 eV, has peaks of 0.68 at 5.1 eV, 1.2 at 6.7 eV, 1.4 at 7.6 eV and 4.2 at 9.7 eV.", "The shift exceeds the gap that it corrects, so the strength of the absorption near the edge is uncertain. Where that absorption is strong, the index is uncertain too, even at long wavelengths. In a magnet one shift for all transitions is crude, and those within an ion's own shell, which colour many such crystals, are missing. Its magnetic order, with its orbitals, has less symmetry than the given structure, and so adds to any difference between polarisations. Domains, or warmth, would average that part out. With Pu, spin–orbit coupling could lower the edge by anything from almost nothing to about 1.2 eV, and no value from this spectrum is corrected for that. If p, d or f levels of Pu form a band edge, spin–orbit coupling mixes them, which can brighten a weak or forbidden transition, though not one that parity forbids, and can shrink the spread between polarisations. r²SCAN+rVV10 misplaces the f levels of Pu, so the transitions from or to them are unreliable.", "The order of its spins splits polarisations that the given structure makes alike, so the spread of the onsets is unsure, and the birefringence may owe something to that order.", "A weaker band lies below the main absorption, and the onset at 1 per μm may be either's.", "The remaining notes are on the crystal's structure and ground state.", "The crystal's relaxation moved far from the starting structure.", "The crystal's relaxation began in space group R3 with 10 atoms in the primitive cell, and ended within 0.03 Å of the higher symmetry of space group R-3.", "The ground state's moments on plutonium are the spins alone, without the orbital moments that spin–orbit coupling brings. The real moments on plutonium, and their order, may be quite different, or they may vanish.", "The magnetic order is undecided, since the lowest states are too close to rank with confidence.", "A distortion to a lower symmetry strains the crystal by up to 0.5% and shifts atoms by up to 0.01 Å, which is averaged out in the structure that is given."]}, "run_times": {"this_property": ["HSE06 single point with band energies, 2 runs (10 atoms, 3×3×3 k-mesh, bands at 9 k-points, spin-polarised): 3.9 to 9.2 min each on 16 vCPUs (AMD EPYC).", "PBEsol+U single point, 3 runs (10 atoms, 12 k-points, spin-polarised): 32 to 65 s each on 4 vCPUs (Intel Xeon), summing to 2.3 min.", "PBEsol+U search for the lowest filling of the orbitals (10 atoms, 12 k-points, spin-polarised, light settings): 1.9 min on 4 vCPUs (Intel Xeon).", "r²SCAN+rVV10 single point with independent-particle optics, 2 runs (10 atoms, 168 k-points, spin-polarised): 8.2 min (1 k-point for the optics, 28 empty bands) and 14 min (63 empty bands, k·p interpolation between the k-points) on 16 vCPUs.", "Together these used 9.8 vCPU-hours."]}}